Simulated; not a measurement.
{"formula": "ScGa7N8", "space_group": "Cm", "property": "band gap under pressure", "method": {"name": "r²SCAN, from cells of slightly less and more volume with the shape and atoms relaxed, at 0 K", "program": "dft", "known_error": "In our tests of r²SCAN on nine mostly stiff crystals without moments, the gap's dE/d ln V was on average 1.0 eV from the measured one and its dE/dP 7 meV per GPa, though a soft crystal's error per GPa can be many times that."}, "notes": ["The remaining notes are on the crystal's structure and ground state.", "The gap in r²SCAN is typically 20 to 30% too narrow, by our tests."], "values": {"gap_slope_with_pressure_meV_per_GPa": 37.0, "gap_slope_with_log_volume_eV": -6.93, "least_direct_gap_slope_with_log_volume_eV": null, "hydrostatic_bulk_modulus_GPa": 187}, "structure": {"cell": {"a": 10.434, "b": 6.445, "c": 7.64, "beta": 133}, "sites": [["Sc", "2a", 0, 0, 0], ["Ga", "2a", 0.0884, 0, 0.6671], ["Ga", "2a", 0.504, 0, 0.0043], ["Ga", "2a", 0.5812, 0, 0.6645], ["Ga", "4b", 0.2518, 0.2526, 0.5012], ["Ga", "4b", 0.338, 0.248, 0.1709], ["N", "2a", 0.1984, 0, 0.9997], ["N", "2a", 0.2771, 0, 0.6679], ["N", "2a", 0.6937, 0, 0.0023], ["N", "2a", 0.7623, 0, 0.6538], ["N", "4b", 0.027, 0.2599, 0.1763], ["N", "4b", 0.4406, 0.2518, 0.5021]], "relaxed_in": "r²SCAN", "starting_structure": "an ordered model of a disordered alloy, made by putting other elements into a structure from the Materials Project or the Crystallography Open Database and relaxing it with the learned potential PET-OMat"}, "ground_state": {"method": "r²SCAN", "program": "dft", "energy_above_hull_meV_per_atom": 71, "band_gap_eV": 2.57, "magnetic_order": "none"}, "notes_on_the_results": {"notes": ["With 2% less and more volume (steps of 0.02 in ln V), and the shape and atoms relaxed, the pressure changes by +3.91 and −3.59 GPa, which is a bulk modulus of 187 GPa. Each 1% of volume changes a by 0.34%, b by 0.34% and c by 0.33%, and the angles too.", "The r²SCAN gap changes by +139 meV when squeezed and by −138 meV when stretched, so dE/d ln V is −6.93 eV and dE/dP is 37.0 meV per GPa.", "The least direct gap is given no slope, since the cell folds the bands of a smaller one."]}, "run_times": {"this_property": ["r²SCAN relaxation in a fixed cell, 7 runs (16 atoms, 192 k-points): from 12 s (2 steps) to 25 s (4 steps) on 16 vCPUs (AMD EPYC), summing to 2.3 min.", "r²SCAN single point with band energies, 3 runs (16 atoms, 45 k-points): from 23 s to 43 s (both of those: bands at 59 k-points) on 4 vCPUs, summing to 1.7 min.", "Together these used 44 vCPU-minutes."]}}